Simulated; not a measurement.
{"film": "amorphous InGaZnO₄ (cooled at 3 K/ps)", "defect": "an oxygen vacancy", "method": "Plane-wave PAW DFT in VASP 6.6.1, with the potentials In_d, Ga_d_GW, Zn, O and H, at 450 eV, in a periodic amorphous cell of about 72 metal atoms, made self-consistent at the one k-point (¼, ¼, ¼). Each run begins with a rough one in PBEsol, which in a charged cell gives a BRMIX warning, as it starts from neutral atoms. Every run is a single point at a structure that r²SCAN relaxed in our DFT code, in a cell that a learned potential had quenched. A defect's structure is a minimum from a search about one site. It needn't be the lowest there, nor its charge the stable one. The cell has one defect for about 100 O, and a uniform background cancels any charge. Its O are matched to the perfect film's by the least movement, which also names any vacant site, and a distance from the defect is from the nearest of that site and its H. r²SCAN and LAK are meta-GGAs, and HSE06 is a screened hybrid. A shift is a core electron's binding energy, as XPS sees it, less its element's mean in the perfect cell. An initial-state shift has no hole, and is that of the depth of r²SCAN's 1s level, for the metals too. A shift with the hole comes from the cost in total energy of taking an electron from one atom's O 1s, In 3d, Ga 2p or Zn 2p shell and out of the cell, while the valence electrons relax, without spin, and the atoms and the other core electrons are held. That cost less the 1s level's depth is set against its mean over eight O, or two atoms of that metal, drawn at random from the perfect cell, and the difference is added to the initial-state shift. A defect's cell is aligned with the perfect one on the levels of the half of the atoms that lie furthest from the defect. The atoms described are any hydroxyl's O, the nearest metal to any H on metal and, where electrons are trapped, the nearby metal or pair of metals whose spheres gain most s electrons in r²SCAN. Beside an H, those must also match the metals that hold the electrons in our DFT code. If that leaves no O or no metal, the most changed one is added, which is that within 4 Å whose 1s level the defect moves most, up or down. In, Ga and Zn count as bonded to O within 2.65, 2.35 and 2.5 Å, and to H within 2.45, 2.2 and 2.25, and H to O within 1.3.", "film's_making": "The film is modelled by 8 cubic, periodic and stoichiometric cells of 168 atoms, with no surface and no hydrogen of their own. A learned potential cooled each from a melt, at 3 K/ps from 1,900 to 700 K, at no pressure. r²SCAN relaxed the cells to zero pressure, though a cube keeps a shear stress of about 1 GPa, and aged them: it put a vacancy (neutral, and +2) or a proton at each O, or a hydride beside each metal atom, relaxed, undid that and relaxed again, and kept any form that was over 0.04 eV lower with no O–O or metal–metal bond. A wider search can still find lower ones. A sputtered or ALD film isn't made so, and its structure may differ.", "known_errors": "An initial-state shift can have the wrong sign beside a defect: in our first 450 or so defects, r²SCAN's hole added 0.4 to 1.0 eV at a hydroxyl, and took 0.3 to 1.0 eV from a metal with trapped electrons, 0.2 ± 0.1 from a hydride's metal and 0.1 ± 0.2 from an O beside a vacancy. Beside a charged defect that was alone, with no free carriers, the shifts would be roughly 0.2 eV higher for each positive charge and lower for each negative one, which can be 100% of them, and that isn't added. The few drawn atoms leave the zero of the shifts with a hole unsure by about 0.04 eV, or 8% of a shift of 0.5 eV. In five defects' cells, a cutoff of 600 eV or four k-points moved r²SCAN's shifts by at most 0.01 eV, or 2% of their mean size. Between gases, such shifts were within about 5% of those of PySCF with all electrons, though each metal had only two or three gases. No larger cell was tried, and no second code has repeated a film.", "lab_check": "Against hydroxyls' measured O 1s shifts in eight crystalline hydroxides and oxyhydroxides, r²SCAN's were 14% (0.16 eV) off on average, mostly too small, which passes our bar of 25%. LAK's and HSE06's were 12% off. In amorphous InGaZnO₄, ZnGa₂O₄ and ZnAl₂O₄, seven separations of O 1s from a metal's line, less the same in that metal's own oxide, were 92% (0.23 eV) off in r²SCAN, which misses that bar, though the sources themselves scatter by 0.1 to 0.3 eV. The shifts of metal–metal bonds in GaSe and InSe had the right sign and were 33% too small, but are too few for a test. No shift at a vacancy or a hydride was checked.", "series": "XPS shifts: oxygen vacancies in amorphous InGaZnO₄ (cooled at 3 K/ps)", "cell": {"name": "cell 3, site 85", "atoms_with_no_defect": "In24 Ga24 Zn24 O96", "side_Å": 12.85, "film's_density_g/cm³": 5.88}, "charge": "0", "metals_about_the_vacant_site_in_the_perfect_film": "Ga2Zn2", "atoms_within_4_Å_of_the_defect_or_described_below,_by_their_numbers_in_this_cell,_xyz_in_Å": "the vacant site: 0.00 0.00 0.00; Ga 40: 0.10 -1.53 0.09; Zn 50: -1.05 0.13 -1.46; Zn 59: 1.36 0.96 -0.99; Ga 25: -1.15 0.30 2.14; O 138: -1.57 1.64 0.97; O 85: -1.28 -1.47 1.52; O 90: 1.75 -1.88 1.03; O 102: 0.32 1.26 -2.62; O 157: -2.89 0.14 -0.76; O 82: -0.14 -2.99 -1.00; O 151: 0.39 0.36 3.15; O 117: 3.14 0.06 -0.85; O 129: 2.04 2.71 -0.40; O 153: -1.18 -1.00 -3.15; Zn 66: -3.21 -1.46 0.25; Ga 39: 3.31 -1.55 0.04; Zn 70: -0.82 3.27 1.58; Ga 38: -3.24 1.89 0.05; O 135: 3.16 1.11 2.09", "atoms": [{"line": "O 1s of atom 85", "is": "the most changed O within 4 Å", "neighbours_(and_how_many_O_each_metal_has)": "Ga at 1.88 Å (4 O), Ga at 2.00 Å (3 O), Zn at 2.08 Å (4 O), Zn at 2.30 Å (4 O)", "from_the_defect_Å": 2.47, "in_the_perfect_film": "Ga at 1.86 Å (4 O), Ga at 1.91 Å (5 O), Zn at 2.00 Å (4 O)", "moved_from_there_Å": 0.27, "initial-state_shift_in_r²SCAN_eV": 0.57, "of_which_the_change_from_the_perfect_film_eV": 0.47, "shift_with_the_hole_eV": {"r²SCAN": 0.28, "LAK": 0.27, "HSE06": 0.27}}, {"line": "Ga 2p of atom 40", "is": "a metal with a share of the trapped electrons", "neighbours": "O at 1.84, 1.93 and 2.00 Å; nearest metal Zn at 2.55 Å", "from_the_defect_Å": 1.54, "in_the_perfect_film": "O at 1.79, 1.86, 1.88 and 1.89 Å; nearest metal Ga at 2.80 Å", "moved_from_there_Å": 0.42, "s_electrons_gained_in_r²SCAN": 0.09, "initial-state_shift_in_r²SCAN_eV": 0.22, "of_which_the_change_from_the_perfect_film_eV": 0.19, "shift_with_the_hole_eV": {"r²SCAN": -0.31, "LAK": -0.31, "HSE06": -0.33}}, {"line": "Zn 2p of atom 50", "is": "a metal with a share of the trapped electrons", "neighbours": "O at 1.97, 2.04 and 2.12 Å; nearest metal Ga at 2.55 Å", "from_the_defect_Å": 1.8, "in_the_perfect_film": "O at 1.93, 2.03, 2.04 and 2.05 Å; nearest metal Zn at 2.76 Å", "moved_from_there_Å": 0.26, "s_electrons_gained_in_r²SCAN": 0.05, "initial-state_shift_in_r²SCAN_eV": 0.8, "of_which_the_change_from_the_perfect_film_eV": 0.53, "shift_with_the_hole_eV": {"r²SCAN": 0.25, "LAK": 0.22, "HSE06": 0.22}}], "other_atoms_within_4_Å": {"columns": "the atom (and its neighbours), its distance from the defect in Å, its initial-state shift in r²SCAN, and the change in that from the perfect film, in eV", "rows": ["Zn 59 (3 O, was 4 O) 1.93 0.52 0.59", "Ga 25 (4 O, was 5 O) 2.45 -0.02 0.06", "O 138 (Ga2Zn, was InGa2Zn) 2.46 -0.04 -0.06", "O 90 (Ga3) 2.77 0.60 -0.11", "O 102 (GaZn3) 2.93 0.20 -0.15", "O 157 (InGaZn2, was GaZn2) 3.00 -0.22 0.13", "O 82 (InGa2) 3.16 -0.57 -0.24", "O 151 (InGa2) 3.20 -0.02 0.23", "O 117 (InGaZn2) 3.25 0.11 -0.05", "O 129 (In2Zn) 3.41 -0.50 -0.07", "O 153 (InGaZn2) 3.51 0.08 -0.20", "Zn 66 (4 O) 3.53 0.26 0.02", "Ga 39 (4 O) 3.65 0.17 -0.10", "Zn 70 (4 O) 3.72 -0.47 -0.17", "Ga 38 (5 O) 3.75 0.06 0.09", "O 135 (InGa2Zn) 3.95 0.09 -0.03"]}, "initial-state_shifts_in_r²SCAN_of_the_cell's_95_O": {"mean_change_from_the_perfect_film_of_the_11_within_4_Å_eV": -0.01, "greatest_eV": {"here": 0.93, "at_the_same_sites_in_the_perfect_film": 1.07}, "number_over_+0.8_eV": {"here": 1, "at_the_same_sites_in_the_perfect_film": 1}}, "mean_seconds_for_one_hole_on_16_vCPUs,_with_the_last_two_starting_from_r²SCAN's_orbitals": {"the start in PBEsol": 237, "r²SCAN": 438, "LAK": 465, "HSE06": 2940}, "run_times": ["r²SCAN ground state, with core levels and field gradients, in VASP, 2 runs (167 to 168 atoms): 847 to 854 s each on 16 vCPUs (AMD EPYC).", "single points with a core hole in r²SCAN, then LAK, then HSE06, in VASP, 3 runs (167 atoms): 3,241 to 4,673 s each on 16 vCPUs (AMD EPYC).", "LAK ground state, with core levels and field gradients, in VASP (167 atoms): 624 s on 16 vCPUs (Intel Xeon).", "HSE06 ground state, with core levels and field gradients, in VASP (167 atoms): 3,494 s on 16 vCPUs (AMD EPYC)."]}